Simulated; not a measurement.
{"formula": "Li7SbO6", "space_group": "P1", "property": "effective masses", "method": {"name": "r²SCAN without spin–orbit coupling or phonons, as the bare bands' conductivity masses, averaged over each edge's carriers at 300 K", "program": "The DFT code and BoltzTraP2 26.3.1", "known_error": "We have no test on bands as narrow as its holes', whose masses depend strongly on the functional, and whose real carriers often hop as small polarons, while in our tests the electrons' masses of 12 semiconductors were 8% off HSE06's."}, "notes": ["A carrier's mass is the harmonic mean over directions.", "The distance to the next band is the least at one k-point, among the states within 0.1 eV of the edge.", "Coordinates of k are in the reciprocal axes of the conventional cell.", "The remaining notes are on the crystal's structure and ground state.", "The gap in r²SCAN is typically 20 to 30% too narrow, by our tests."], "caution": "Some of these results are doubtful; see the notes after them.", "values": {"electron_mass_mₑ": 0.69, "electron_masses_by_direction_mₑ": {"at 4° from [10−1]": 0.63, "at 24° from the normal to the ac plane": 0.71, "at 4° from [111]": 0.74}, "electron_density_of_states_mass_mₑ": 0.68, "effective_density_of_conduction_states_at_300_K_per_cm3": 1.4e+19, "conduction_bottom_at": "Γ", "distance_to_the_next_conduction_band_eV": 3.42, "hole_mass_mₑ": 8.2, "hole_masses_by_direction_mₑ": {"at 22° from b": 5.3, "at 14° from [1−11]": 10, "at 21° from [1−1−1]": 13}, "hole_density_of_states_mass_mₑ": 17, "effective_density_of_valence_states_at_300_K_per_cm3": 1.7e+21, "valence_top_at": "zone-boundary point k = (0.5, 0.5, 0.5)", "distance_to_the_next_valence_band_eV": 0.07}, "structure": {"cell": {"a": 5.329, "b": 5.403, "c": 5.808, "alpha": 63.45, "beta": 64.32, "gamma": 60.93}, "sites": [["Li", "1a", 0, 0, 0], ["Li", "1a", 0.0194, 0.7528, 0.7516], ["Li", "1a", 0.1381, 0.4896, 0.44], ["Li", "1a", 0.3229, 0.3537, 1.0021], ["Li", "1a", 0.436, 0.0938, 0.7354], ["Li", "1a", 0.6253, 0.593, 0.0066], ["Li", "1a", 0.8728, 0.203, 0.373], ["Sb", "1a", 0.5274, 0.8403, 0.3881], ["O", "1a", 0.1539, 0.0702, 0.6148], ["O", "1a", 0.3074, 0.9528, 0.1261], ["O", "1a", 0.4126, 0.4863, 0.6127], ["O", "1a", 0.612, 0.2158, 0.1754], ["O", "1a", 0.7551, 0.7659, 0.6224], ["O", "1a", 0.9058, 0.6189, 0.1498]], "relaxed_in": "r²SCAN", "starting_structure": "a calculated one from the Alexandria database"}, "ground_state": {"method": "r²SCAN", "program": "dft", "energy_above_hull_meV_per_atom": 6, "magnetic_order": "none"}, "notes_on_the_results": {"notes": ["HSE06 puts the valence top near k = (−0.05, 0.16, 0.02), so the holes' masses may differ from these."]}, "run_times": {"this_property": ["r²SCAN single point with band energies, 5 runs (14 atoms, 100 k-points): from 13 s (bands at 309 k-points) to 25 s (bands at 320 k-points) on 16 vCPUs (Intel Xeon), summing to 87 s.", "r²SCAN single point with band energies (14 atoms, 100 k-points, bands at 1 k-point): 25 s on 4 vCPUs (Intel Xeon).", "BoltzTraP2, band interpolation and Boltzmann transport (14 atoms, 5 bands, 761 irreducible k-points): 17 s on 4 vCPUs (AMD EPYC).", "Together these used 26 vCPU-minutes."]}}